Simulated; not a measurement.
{"formula": "Ti2Ge3Si", "space_group": "Pmma", "property": "core-level shift in X-ray photoemission", "of": {"line": "Si 2p", "reference": "silicon, in space group 227"}, "method": {"name": "r²SCAN without spin–orbit coupling, with a core electron lifted to the Fermi level on one atom in a supercell of 96 atoms, and the valence electrons relaxed (ΔSCF). Our own script subtracts the reference crystal's result", "program": "VASP 6.6.1, with our DFT code and pydefect 0.10.1 for a charged supercell's images", "known_error": "In our tests on 43 lines of metals it missed the measured shifts by 0.3 eV on average, and Pd's and Pt's in intermetallics were about 0.6 too high."}, "notes": ["The reference is counted from its valence band's top, so the shift is higher than it would be from its Fermi level, by up to its gap. The reference's hole is corrected for its periodic images, and that is subtracted with it.", "A positive shift is a higher binding energy than the reference's. The initial-state part is from the level's depth in the ground state, and the screening part is positive where the hole is screened less well than in the reference. Satellites, vibrations and surfaces are left out.", "The level's depth is from the crystal's own cell, and the screening part from two runs of the supercell with the same settings, with the hole and without. There the hole's atom is a species of its own, and the others may have softer PAW files.", "The reference was calculated at its measured structure."], "values": {"binding_energy_from_the_fermi_level_eV": 99.31, "binding_energy_shift_eV": 0.52, "initial_state_part_eV": 0.99, "screening_part_eV": -0.47, "counted_from": "the Fermi level", "reference_counted_from": "the valence band's top"}, "structure": {"cell": {"a": 3.639, "b": 3.61, "c": 14.252}, "sites": [["Ti", "2e", 0.25, 0, 0.1079], ["Ti", "2f", 0.25, 0.5, 0.6076], ["Ge", "2e", 0.25, 0, 0.4379], ["Ge", "2e", 0.25, 0, 0.7497], ["Ge", "2f", 0.25, 0.5, 0.9379], ["Si", "2f", 0.25, 0.5, 0.2499]], "relaxed_in": "r²SCAN", "starting_structure": "an ordered model of a disordered alloy, made by putting other elements into a structure from the Materials Project or the Crystallography Open Database and relaxing it with the learned potential PET-OMat"}, "ground_state": {"method": "r²SCAN", "program": "our DFT code", "energy_above_hull_meV_per_atom": 54, "magnetic_order": "none"}, "run_times": {"this_property": ["Our DFT code, r²SCAN DFPT permittivity and Born charges with their ground state (2 atoms, 9×9×9 k-mesh, further k-points of its own for the field's response): 3 s on 4 vCPUs (AMD EPYC).", "pydefect, image-charge correction: 2 s on 4 vCPUs (AMD EPYC).", "Its runs, timed or not, include those on its reference."]}}